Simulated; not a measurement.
{"series": "A free film of polar orthorhombic (Pmn2₁) HfO2 with (101) faces, 6 layers of cations thick, at its crystal's own lattice, with n × (H2O taken up) on each face of the cell", "what_changes": "the number n", "about": "These values are gathered from the members' own records, and the series may have further members that aren't given here. A pair of members is compared in the methods that have both. The methods disagree on it if two put it in opposite orders, each by more than any stated margin, and it's otherwise too close to tell if one is within that margin. Signs are counted likewise. A percentage is null where the mean size is within the margin. Agreement between methods doesn't show that they're right.", "quantities": [{"quantity": "the film's energy over the compound's usual crystal, against free H2O at 0 K, in meV per cation", "methods_and_checks": ["Single points, in VASP unless another code is named, on r²SCAN+rVV10 structures that the learned potential PET-MAD searched, at 0 K with static nuclei. One-shot HSE06 is HSE06's energy and levels on r²SCAN+rVV10's orbitals, without self-consistency. r²SCAN+rVV10's adsorption energies of water, with no vibrations, against 10 heats measured on oxides' powders: 39% off on average (our mark is 25%), and 10 are too large in size; the changes between them are 59% off (mark 50%), and 26 of 33 go the right way. This missed our marks. r²SCAN+rVV10's adsorption energies of water and ammonia, with no vibrations, against 6 from thermal desorption off single faces of TiO2 and MgO: 24% off on average (our mark is 25%), and 5 are too large in size; the changes between them are 40% off (mark 50%), and 6 of 6 go the right way. This met our marks. r²SCAN+rVV10's surface energies with water, against 7 measured on powders: 62% off on average (our mark is 25%), and 0 are too large in size; the changes between them are 92% off (mark 50%), and 13 of 17 go the right way. This missed our marks. A search with twice the effort, from another seed, found a lower form, by over 0.02 J/m², in 3 of 34 films with an ending or moved ions that keep their phase. The largest gain was 0.09 J/m², or 8% of their mean surface energy. The records give the forms so found, but a film with no such start may have missed as much."], "members": [{"member": "n = 1", "note": "It has left its phase, as it was cut, and its middle fits the polar orthorhombic (Pca2₁) crystal.", "r²SCAN+rVV10": 239.0, "r²SCAN": 204.3, "PBEsol": 194.1, "LDA": 192.7, "one-shot HSE06": 208.6, "HSE06": 207.7}, {"member": "n = 2", "note": "It has left its phase, as it was cut, and its middle fits the polar orthorhombic (Pca2₁) crystal.", "r²SCAN+rVV10": 35.8, "r²SCAN": 41.4, "PBEsol": 19.9, "LDA": -85.5, "one-shot HSE06": 82.0, "HSE06": 80.9}], "agreement": {"margin": 3.0, "all methods": {"on_each_member's_sign": {"agree": 1, "disagree": 1}, "on_each_pair's_order": {"agree": 1, "disagree": 0}}, "r²SCAN against r²SCAN+rVV10": {"on_each_member's_sign": {"agree": 2, "disagree": 0}, "on_each_pair's_order": {"agree": 1, "disagree": 0}, "mean_difference": -14.5, "mean_absolute_difference_as_percent_of_the_mean_size": 14.7, "mean_absolute_difference_in_changes_between_members_as_percent_of_their_mean_size": 19.8}, "PBEsol against r²SCAN+rVV10": {"on_each_member's_sign": {"agree": 2, "disagree": 0}, "on_each_pair's_order": {"agree": 1, "disagree": 0}, "mean_difference": -30.4, "mean_absolute_difference_as_percent_of_the_mean_size": 22.1, "mean_absolute_difference_in_changes_between_members_as_percent_of_their_mean_size": 14.3}, "LDA against r²SCAN+rVV10": {"on_each_member's_sign": {"agree": 1, "disagree": 1}, "on_each_pair's_order": {"agree": 1, "disagree": 0}, "mean_difference": -83.8, "mean_absolute_difference_as_percent_of_the_mean_size": 61.0, "mean_absolute_difference_in_changes_between_members_as_percent_of_their_mean_size": 36.9}, "one-shot HSE06 against r²SCAN+rVV10": {"on_each_member's_sign": {"agree": 2, "disagree": 0}, "on_each_pair's_order": {"agree": 1, "disagree": 0}, "mean_difference": 7.9, "mean_absolute_difference_as_percent_of_the_mean_size": 27.9, "mean_absolute_difference_in_changes_between_members_as_percent_of_their_mean_size": 37.7}, "HSE06 against r²SCAN+rVV10": {"on_each_member's_sign": {"agree": 2, "disagree": 0}, "on_each_pair's_order": {"agree": 1, "disagree": 0}, "mean_difference": 6.9, "mean_absolute_difference_as_percent_of_the_mean_size": 27.8, "mean_absolute_difference_in_changes_between_members_as_percent_of_their_mean_size": 37.6}}}, {"quantity": "the film's gap, in eV", "methods_and_checks": ["Single points, in VASP unless another code is named, on r²SCAN+rVV10 structures that the learned potential PET-MAD searched, at 0 K with static nuclei. One-shot HSE06 is HSE06's energy and levels on r²SCAN+rVV10's orbitals, without self-consistency. The crystals' ionisation energies in HSE06, one-shot or self-consistent, against 9 from photoemission on oxides and GaN: 7% off on average (our mark is 10%), and 3 are too large in size; the changes between them are 71% off (mark 50%), and 24 of 27 go the right way. This missed our marks. A search with twice the effort, from another seed, found a lower form, by over 0.02 J/m², in 3 of 34 films with an ending or moved ions that keep their phase. The largest gain was 0.09 J/m², or 8% of their mean surface energy. The records give the forms so found, but a film with no such start may have missed as much. With hydrogen on the faces, the levels depend on which of several nearly tied arrangements is lowest. In 33 of our first 94 watered films with several forms, those within 0.1 eV of each other differed by over 0.5 eV in the vacuum's step, and by up to 1.9 eV, or 30% of an ionisation energy. One-shot gaps are wider than self-consistent ones by 10% in TiO2, 32% in CeO2, and within 5% of them in our other compounds that had both."], "members": [{"member": "n = 1", "note": "It has left its phase, as it was cut, and its middle fits the polar orthorhombic (Pca2₁) crystal.", "r²SCAN+rVV10": 4.76, "one-shot HSE06": 6.04, "HSE06": 5.92}, {"member": "n = 2", "note": "It has left its phase, as it was cut, and its middle fits the polar orthorhombic (Pca2₁) crystal.", "r²SCAN+rVV10": 4.91, "one-shot HSE06": 6.26, "HSE06": 6.13}], "agreement": {"margin": 0.05, "all methods": {"on_each_member's_sign": {"agree": 2, "disagree": 0}, "on_each_pair's_order": {"agree": 1, "disagree": 0}}, "one-shot HSE06 against r²SCAN+rVV10": {"on_each_member's_sign": {"agree": 2, "disagree": 0}, "on_each_pair's_order": {"agree": 1, "disagree": 0}, "mean_difference": 1.31, "mean_absolute_difference_as_percent_of_the_mean_size": 27.2, "mean_absolute_difference_in_changes_between_members_as_percent_of_their_mean_size": 46.7}, "HSE06 against r²SCAN+rVV10": {"on_each_member's_sign": {"agree": 2, "disagree": 0}, "on_each_pair's_order": {"agree": 1, "disagree": 0}, "mean_difference": 1.19, "mean_absolute_difference_as_percent_of_the_mean_size": 24.6, "mean_absolute_difference_in_changes_between_members_as_percent_of_their_mean_size": 40.0}}}, {"quantity": "the vacuum's level beside the polarisation's negative face, over that beside its positive one, in eV", "methods_and_checks": ["Single points, in VASP unless another code is named, on r²SCAN+rVV10 structures that the learned potential PET-MAD searched, at 0 K with static nuclei. One-shot HSE06 is HSE06's energy and levels on r²SCAN+rVV10's orbitals, without self-consistency. It hasn't been checked against measurements. A search with twice the effort, from another seed, found a lower form, by over 0.02 J/m², in 3 of 34 films with an ending or moved ions that keep their phase. The largest gain was 0.09 J/m², or 8% of their mean surface energy. The records give the forms so found, but a film with no such start may have missed as much. With hydrogen on the faces, the levels depend on which of several nearly tied arrangements is lowest. In 33 of our first 94 watered films with several forms, those within 0.1 eV of each other differed by over 0.5 eV in the vacuum's step, and by up to 1.9 eV, or 30% of an ionisation energy."], "members": [{"member": "n = 1", "note": "It has left its phase, as it was cut, and its middle fits the polar orthorhombic (Pca2₁) crystal.", "r²SCAN+rVV10": 0.33, "r²SCAN": 0.33, "PBEsol": 0.32, "LDA": 0.32}, {"member": "n = 2", "note": "It has left its phase, as it was cut, and its middle fits the polar orthorhombic (Pca2₁) crystal.", "r²SCAN+rVV10": -0.1, "r²SCAN": -0.1, "PBEsol": -0.09, "LDA": -0.09}], "agreement": {"margin": 0.05, "all methods": {"on_each_member's_sign": {"agree": 2, "disagree": 0}, "on_each_pair's_order": {"agree": 1, "disagree": 0}}, "r²SCAN against r²SCAN+rVV10": {"on_each_member's_sign": {"agree": 2, "disagree": 0}, "on_each_pair's_order": {"agree": 1, "disagree": 0}, "mean_difference": 0.0, "mean_absolute_difference_as_percent_of_the_mean_size": 0.0, "mean_absolute_difference_in_changes_between_members_as_percent_of_their_mean_size": 0.0}, "PBEsol against r²SCAN+rVV10": {"on_each_member's_sign": {"agree": 2, "disagree": 0}, "on_each_pair's_order": {"agree": 1, "disagree": 0}, "mean_difference": 0.0, "mean_absolute_difference_as_percent_of_the_mean_size": 4.7, "mean_absolute_difference_in_changes_between_members_as_percent_of_their_mean_size": 4.7}, "LDA against r²SCAN+rVV10": {"on_each_member's_sign": {"agree": 2, "disagree": 0}, "on_each_pair's_order": {"agree": 1, "disagree": 0}, "mean_difference": 0.0, "mean_absolute_difference_as_percent_of_the_mean_size": 4.7, "mean_absolute_difference_in_changes_between_members_as_percent_of_their_mean_size": 4.7}}}]}